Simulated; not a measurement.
{"formula": "Sc2Mg5Zr", "space_group": "I4/mmm", "property": "a calculation that gave no result", "of": {"calculation": "magnetocrystalline anisotropy", "settings": {"functional": "r2SCAN", "self-consistent": false}}, "method": {"name": "magnetocrystalline anisotropy, for the crystal as relaxed in r²SCAN", "program": "dft"}, "notes": ["The remaining notes are on the crystal's structure and ground state.", "r²SCAN can give a metal moments that are too large, or that the real one lacks, and can choose the wrong order."], "structure": {"cell": {"a": 4.98, "c": 14.526}, "sites": [["Sc", "4e", 0, 0, 0.2499], ["Mg", "2a", 0, 0, 0], ["Mg", "8g", 0, 0.5, 0.123], ["Zr", "2b", 0, 0, 0.5]], "relaxed_in": "r²SCAN", "starting_structure": "a calculated one from the Alexandria database"}, "ground_state": {"method": "r²SCAN", "program": "dft", "energy_above_hull_meV_per_atom": 59, "magnetic_order": "ferromagnetic"}, "notes_on_the_results": {"notes": ["The anisotropy is not settled, since the spins' response to spin–orbit coupling could not be solved."]}, "run_times": {"this_calculation": ["r²SCAN single point with force-theorem magnetic anisotropy, stopped by an error (8 atoms, 243 k-points, spin-polarised): 10 s on 16 vCPUs (AMD EPYC)."]}}